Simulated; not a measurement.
{"series": "The resistance that guests add to the (11-24)[1-100] symmetric tilt boundary of Ru (hcp)", "what_changes": "the guest", "about": "These values are gathered from the members' own records, and the series may have further members that aren't given here. A pair of members is compared in the methods that have both. The methods disagree on it if two put it in opposite orders, each by more than any stated margin, and it's otherwise too close to tell if one is within that margin. Signs are counted likewise. A percentage is null where the mean size is within the margin. Agreement between methods doesn't show that they're right.", "quantities": [{"quantity": "the added specific resistance at 1.55 guests per nm², in fΩ m²", "methods_and_checks": [{"for": ["Ag", "Al", "B", "C", "Cl", "Cu", "F", "H", "Mg", "Mo", "N", "Ni", "O", "P", "S", "Si", "Sn", "Ta", "Ti", "W", "Zn"], "about": "Landauer transmission from plane-wave DFT, in r²SCAN, PBEsol and LAK (the meta-GGA of Lebeda, Aschebrock and Kümmel), across one flat, ordered boundary that r²SCAN relaxed from potentials' proposals. The resistance leaves out the perfect crystals' ballistic one. We found no usable measurement of what a known amount of an impurity adds to a boundary's resistance. On elemental metals' clean boundaries this method missed its lab check, as in earlier studies, since real polycrystals resisted up to several times as much. The guests are an ordered array, relaxed from the lowest site that a dilute search found."}, {"for": ["Co", "Mn"], "about": "The resistance leaves out the perfect crystals' ballistic one. We found no usable measurement of what a known amount of an impurity adds to a boundary's resistance. On elemental metals' clean boundaries this method missed its lab check, as in earlier studies, since real polycrystals resisted up to several times as much. The guests are an ordered array, relaxed from the lowest site that a dilute search found."}], "members": [{"member": "Ag", "note": "The clean boundary has 0.743 fΩ m² in r²SCAN. In r²SCAN and PBEsol and LAK this cell or the clean one lacks the second, refined self-consistent run, so their difference is less sure. In the transmission's longer slab r²SCAN leaves a force of 0.17 eV/Å on a relaxed atom.", "r²SCAN": -0.061, "PBEsol": -0.059, "LAK": -0.06}, {"member": "Al", "note": "The clean boundary has 0.743 fΩ m² in r²SCAN. In r²SCAN and PBEsol and LAK this cell or the clean one lacks the second, refined self-consistent run, so their difference is less sure. In the transmission's longer slab r²SCAN leaves a force of 0.18 eV/Å on a relaxed atom.", "r²SCAN": 0.063, "PBEsol": 0.063, "LAK": 0.064}, {"member": "B", "note": "The clean boundary has 0.743 fΩ m² in r²SCAN. In r²SCAN and PBEsol and LAK this cell or the clean one lacks the second, refined self-consistent run, so their difference is less sure. In the transmission's longer slab r²SCAN leaves a force of 0.17 eV/Å on a relaxed atom.", "r²SCAN": -0.045, "PBEsol": -0.043, "LAK": -0.045}, {"member": "C", "note": "The clean boundary has 0.743 fΩ m² in r²SCAN. In r²SCAN and PBEsol and LAK this cell or the clean one lacks the second, refined self-consistent run, so their difference is less sure. In the transmission's longer slab r²SCAN leaves a force of 0.18 eV/Å on a relaxed atom.", "r²SCAN": -0.095, "PBEsol": -0.092, "LAK": -0.094}, {"member": "Cl", "note": "The clean boundary has 0.743 fΩ m² in r²SCAN. In r²SCAN and PBEsol and LAK this cell or the clean one lacks the second, refined self-consistent run, so their difference is less sure. In the transmission's longer slab r²SCAN leaves a force of 0.17 eV/Å on a relaxed atom.", "r²SCAN": 0.036, "PBEsol": 0.036, "LAK": 0.039}, {"member": "Co", "r²SCAN": 0.017, "PBEsol": -0.01, "LDA": -0.011}, {"member": "Cu", "note": "The clean boundary has 0.743 fΩ m² in r²SCAN. In r²SCAN and PBEsol and LAK this cell or the clean one lacks the second, refined self-consistent run, so their difference is less sure. In the transmission's longer slab r²SCAN leaves a force of 0.17 eV/Å on a relaxed atom.", "r²SCAN": -0.056, "PBEsol": -0.054, "LAK": -0.054}, {"member": "F", "note": "The clean boundary has 0.742 fΩ m² in r²SCAN. In r²SCAN and PBEsol and LAK this cell or the clean one lacks the second, refined self-consistent run, so their difference is less sure. In the transmission's longer slab r²SCAN leaves a force of 0.18 eV/Å on a relaxed atom.", "r²SCAN": 0.034, "PBEsol": 0.032, "LAK": 0.037}, {"member": "H", "note": "The clean boundary has 0.743 fΩ m² in r²SCAN. In r²SCAN and PBEsol and LAK this cell or the clean one lacks the second, refined self-consistent run, so their difference is less sure. In the transmission's longer slab r²SCAN leaves a force of 0.16 eV/Å on a relaxed atom.", "r²SCAN": -0.024, "PBEsol": -0.023, "LAK": -0.023}, {"member": "Mg", "note": "The clean boundary has 0.743 fΩ m² in r²SCAN. In r²SCAN and PBEsol and LAK this cell or the clean one lacks the second, refined self-consistent run, so their difference is less sure. In the transmission's longer slab r²SCAN leaves a force of 0.18 eV/Å on a relaxed atom.", "r²SCAN": -0.06, "PBEsol": -0.058, "LAK": -0.057}, {"member": "Mn", "r²SCAN": -0.036, "PBEsol": -0.034, "LDA": -0.034}, {"member": "Mo", "note": "The clean boundary has 0.743 fΩ m² in r²SCAN. In r²SCAN and PBEsol and LAK this cell or the clean one lacks the second, refined self-consistent run, so their difference is less sure. In the transmission's longer slab r²SCAN leaves a force of 0.17 eV/Å on a relaxed atom.", "r²SCAN": -0.004, "PBEsol": -0.005, "LAK": -0.002}, {"member": "N", "note": "The clean boundary has 0.743 fΩ m² in r²SCAN. In r²SCAN and PBEsol and LAK this cell or the clean one lacks the second, refined self-consistent run, so their difference is less sure. In the transmission's longer slab r²SCAN leaves a force of 0.18 eV/Å on a relaxed atom.", "r²SCAN": -0.094, "PBEsol": -0.091, "LAK": -0.092}, {"member": "Ni", "note": "The clean boundary has 0.743 fΩ m² in r²SCAN. In r²SCAN and PBEsol and LAK this cell or the clean one lacks the second, refined self-consistent run, so their difference is less sure. In the transmission's longer slab r²SCAN leaves a force of 0.17 eV/Å on a relaxed atom.", "r²SCAN": -0.003, "PBEsol": -0.001, "LAK": -0.004}, {"member": "O", "note": "The clean boundary has 0.743 fΩ m² in r²SCAN. In r²SCAN and PBEsol and LAK this cell or the clean one lacks the second, refined self-consistent run, so their difference is less sure. In the transmission's longer slab r²SCAN leaves a force of 0.18 eV/Å on a relaxed atom.", "r²SCAN": -0.08, "PBEsol": -0.079, "LAK": -0.078}, {"member": "P", "note": "The clean boundary has 0.743 fΩ m² in r²SCAN. In r²SCAN and PBEsol and LAK this cell or the clean one lacks the second, refined self-consistent run, so their difference is less sure. In the transmission's longer slab r²SCAN leaves a force of 0.17 eV/Å on a relaxed atom.", "r²SCAN": -0.071, "PBEsol": -0.07, "LAK": -0.069}, {"member": "S", "note": "The clean boundary has 0.743 fΩ m² in r²SCAN. In r²SCAN and PBEsol and LAK this cell or the clean one lacks the second, refined self-consistent run, so their difference is less sure. In the transmission's longer slab r²SCAN leaves a force of 0.17 eV/Å on a relaxed atom.", "r²SCAN": -0.074, "PBEsol": -0.076, "LAK": -0.072}, {"member": "Si", "note": "The clean boundary has 0.743 fΩ m² in r²SCAN. In r²SCAN and PBEsol and LAK this cell or the clean one lacks the second, refined self-consistent run, so their difference is less sure. In the transmission's longer slab r²SCAN leaves a force of 0.18 eV/Å on a relaxed atom.", "r²SCAN": -0.062, "PBEsol": -0.06, "LAK": -0.059}, {"member": "Sn", "note": "The clean boundary has 0.743 fΩ m² in r²SCAN. In r²SCAN and PBEsol and LAK this cell or the clean one lacks the second, refined self-consistent run, so their difference is less sure. In the transmission's longer slab r²SCAN leaves a force of 0.17 eV/Å on a relaxed atom.", "r²SCAN": -0.049, "PBEsol": -0.048, "LAK": -0.046}, {"member": "Ta", "note": "The clean boundary has 0.743 fΩ m² in r²SCAN. In r²SCAN and PBEsol and LAK this cell or the clean one lacks the second, refined self-consistent run, so their difference is less sure. In the transmission's longer slab r²SCAN leaves a force of 0.18 eV/Å on a relaxed atom.", "r²SCAN": -0.006, "PBEsol": -0.008, "LAK": 0.0}, {"member": "Ti", "note": "The clean boundary has 0.743 fΩ m² in r²SCAN. In r²SCAN and PBEsol and LAK this cell or the clean one lacks the second, refined self-consistent run, so their difference is less sure. In the transmission's longer slab r²SCAN leaves a force of 0.17 eV/Å on a relaxed atom.", "r²SCAN": -0.019, "PBEsol": -0.02, "LAK": -0.013}, {"member": "W", "note": "The clean boundary has 0.743 fΩ m² in r²SCAN. In r²SCAN and PBEsol and LAK this cell or the clean one lacks the second, refined self-consistent run, so their difference is less sure. In the transmission's longer slab r²SCAN leaves a force of 0.18 eV/Å on a relaxed atom.", "r²SCAN": -0.003, "PBEsol": -0.004, "LAK": 0.001}, {"member": "Zn", "note": "The clean boundary has 0.743 fΩ m² in r²SCAN. In r²SCAN and PBEsol and LAK this cell or the clean one lacks the second, refined self-consistent run, so their difference is less sure. In the transmission's longer slab r²SCAN leaves a force of 0.17 eV/Å on a relaxed atom.", "r²SCAN": -0.063, "PBEsol": -0.062, "LAK": -0.061}], "agreement": {"margin": 0.022, "PBEsol against r²SCAN": {"on_each_member's_sign": {"agree": 17, "disagree": 0, "too_close_to_tell": 6}, "on_each_pair's_order": {"agree": 177, "disagree": 0, "too_close_to_tell": 76}, "mean_difference": -0.000478, "mean_absolute_difference_as_percent_of_the_mean_size": 5.8, "mean_absolute_difference_in_changes_between_members_as_percent_of_their_mean_size": 8.1}, "LAK against r²SCAN": {"on_each_member's_sign": {"agree": 16, "disagree": 0, "too_close_to_tell": 5}, "on_each_pair's_order": {"agree": 149, "disagree": 0, "too_close_to_tell": 61}, "mean_difference": 0.00229, "mean_absolute_difference_as_percent_of_the_mean_size": 5.0, "mean_absolute_difference_in_changes_between_members_as_percent_of_their_mean_size": 3.6}, "LDA against r²SCAN": {"on_each_member's_sign": {"agree": 1, "disagree": 0, "too_close_to_tell": 1}, "on_each_pair's_order": {"agree": 1, "disagree": 0}, "mean_difference": -0.013, "mean_absolute_difference_as_percent_of_the_mean_size": 56.6, "mean_absolute_difference_in_changes_between_members_as_percent_of_their_mean_size": 56.6}}}, {"quantity": "the added specific resistance at 3.1 guests per nm², in fΩ m²", "methods_and_checks": [{"for": ["Ag", "Al", "B", "C", "Cl", "Cu", "F", "H", "Mg", "Mo", "N", "Ni", "O", "P", "S", "Si", "Sn", "Ta", "Ti", "W", "Zn"], "about": "Landauer transmission from plane-wave DFT, in r²SCAN, PBEsol and LAK (the meta-GGA of Lebeda, Aschebrock and Kümmel), across one flat, ordered boundary that r²SCAN relaxed from potentials' proposals. The resistance leaves out the perfect crystals' ballistic one. We found no usable measurement of what a known amount of an impurity adds to a boundary's resistance. On elemental metals' clean boundaries this method missed its lab check, as in earlier studies, since real polycrystals resisted up to several times as much. The guests are an ordered array, relaxed from the lowest site that a dilute search found."}, {"for": ["Co", "Mn"], "about": "The resistance leaves out the perfect crystals' ballistic one. We found no usable measurement of what a known amount of an impurity adds to a boundary's resistance. On elemental metals' clean boundaries this method missed its lab check, as in earlier studies, since real polycrystals resisted up to several times as much. The guests are an ordered array, relaxed from the lowest site that a dilute search found."}], "members": [{"member": "Ag", "note": "The clean boundary has 0.743 fΩ m² in r²SCAN. In r²SCAN and PBEsol and LAK this cell or the clean one lacks the second, refined self-consistent run, so their difference is less sure. In the transmission's longer slab r²SCAN leaves a force of 0.17 eV/Å on a relaxed atom.", "r²SCAN": -0.061, "PBEsol": -0.06, "LAK": -0.056}, {"member": "Al", "note": "The clean boundary has 0.743 fΩ m² in r²SCAN. In r²SCAN and PBEsol and LAK this cell or the clean one lacks the second, refined self-consistent run, so their difference is less sure. In the transmission's longer slab r²SCAN leaves a force of 0.17 eV/Å on a relaxed atom.", "r²SCAN": 0.192, "PBEsol": 0.192, "LAK": 0.196}, {"member": "B", "note": "The clean boundary has 0.743 fΩ m² in r²SCAN. In r²SCAN and PBEsol and LAK this cell or the clean one lacks the second, refined self-consistent run, so their difference is less sure. In the transmission's longer slab r²SCAN leaves a force of 0.18 eV/Å on a relaxed atom.", "r²SCAN": -0.054, "PBEsol": -0.054, "LAK": -0.051}, {"member": "C", "note": "The clean boundary has 0.743 fΩ m² in r²SCAN. In r²SCAN and PBEsol and LAK this cell or the clean one lacks the second, refined self-consistent run, so their difference is less sure. In the transmission's longer slab r²SCAN leaves a force of 0.19 eV/Å on a relaxed atom.", "r²SCAN": -0.136, "PBEsol": -0.137, "LAK": -0.132}, {"member": "Cl", "note": "The clean boundary has 0.743 fΩ m² in r²SCAN. In r²SCAN and PBEsol and LAK this cell or the clean one lacks the second, refined self-consistent run, so their difference is less sure. In the transmission's longer slab r²SCAN leaves a force of 0.17 eV/Å on a relaxed atom.", "r²SCAN": 0.136, "PBEsol": 0.136, "LAK": 0.141}, {"member": "Co", "r²SCAN": 0.054, "PBEsol": -0.015, "LDA": -0.016}, {"member": "Cu", "note": "The clean boundary has 0.743 fΩ m² in r²SCAN. In r²SCAN and PBEsol and LAK this cell or the clean one lacks the second, refined self-consistent run, so their difference is less sure. In the transmission's longer slab r²SCAN leaves a force of 0.18 eV/Å on a relaxed atom.", "r²SCAN": -0.077, "PBEsol": -0.076, "LAK": -0.075}, {"member": "F", "note": "The clean boundary has 0.742 fΩ m² in r²SCAN. In r²SCAN and PBEsol and LAK this cell or the clean one lacks the second, refined self-consistent run, so their difference is less sure. In the transmission's longer slab r²SCAN leaves a force of 0.17 eV/Å on a relaxed atom.", "r²SCAN": 0.12, "PBEsol": 0.114, "LAK": 0.128}, {"member": "H", "note": "The clean boundary has 0.743 fΩ m² in r²SCAN. In r²SCAN and PBEsol and LAK this cell or the clean one lacks the second, refined self-consistent run, so their difference is less sure. In the transmission's longer slab r²SCAN leaves a force of 0.16 eV/Å on a relaxed atom.", "r²SCAN": -0.034, "PBEsol": -0.032, "LAK": -0.033}, {"member": "Mg", "note": "The clean boundary has 0.743 fΩ m² in r²SCAN. In r²SCAN and PBEsol and LAK this cell or the clean one lacks the second, refined self-consistent run, so their difference is less sure. In the transmission's longer slab r²SCAN leaves a force of 0.17 eV/Å on a relaxed atom.", "r²SCAN": -0.027, "PBEsol": -0.029, "LAK": -0.019}, {"member": "Mn", "r²SCAN": -0.055, "PBEsol": -0.066, "LDA": -0.066}, {"member": "Mo", "note": "The clean boundary has 0.743 fΩ m² in r²SCAN. In r²SCAN and PBEsol and LAK this cell or the clean one lacks the second, refined self-consistent run, so their difference is less sure. In the transmission's longer slab r²SCAN leaves a force of 0.18 eV/Å on a relaxed atom.", "r²SCAN": 0.004, "PBEsol": 0.0, "LAK": 0.01}, {"member": "N", "note": "The clean boundary has 0.743 fΩ m² in r²SCAN. In r²SCAN and PBEsol and LAK this cell or the clean one lacks the second, refined self-consistent run, so their difference is less sure. In the transmission's longer slab r²SCAN leaves a force of 0.19 eV/Å on a relaxed atom.", "r²SCAN": -0.14, "PBEsol": -0.142, "LAK": -0.137}, {"member": "Ni", "note": "The clean boundary has 0.743 fΩ m² in r²SCAN. In r²SCAN and PBEsol and LAK this cell or the clean one lacks the second, refined self-consistent run, so their difference is less sure. In the transmission's longer slab r²SCAN leaves a force of 0.17 eV/Å on a relaxed atom.", "r²SCAN": 0.015, "PBEsol": 0.017, "LAK": 0.013}, {"member": "O", "note": "The clean boundary has 0.743 fΩ m² in r²SCAN. In r²SCAN and PBEsol and LAK this cell or the clean one lacks the second, refined self-consistent run, so their difference is less sure. In the transmission's longer slab r²SCAN leaves a force of 0.18 eV/Å on a relaxed atom.", "r²SCAN": -0.141, "PBEsol": -0.14, "LAK": -0.139}, {"member": "P", "note": "The clean boundary has 0.743 fΩ m² in r²SCAN. In r²SCAN and PBEsol and LAK this cell or the clean one lacks the second, refined self-consistent run, so their difference is less sure. In the transmission's longer slab r²SCAN leaves a force of 0.18 eV/Å on a relaxed atom.", "r²SCAN": -0.102, "PBEsol": -0.106, "LAK": -0.098}, {"member": "S", "note": "The clean boundary has 0.743 fΩ m² in r²SCAN. In r²SCAN and PBEsol and LAK this cell or the clean one lacks the second, refined self-consistent run, so their difference is less sure. In the transmission's longer slab r²SCAN leaves a force of 0.18 eV/Å on a relaxed atom.", "r²SCAN": -0.116, "PBEsol": -0.118, "LAK": -0.115}, {"member": "Si", "note": "The clean boundary has 0.743 fΩ m² in r²SCAN. In r²SCAN and PBEsol and LAK this cell or the clean one lacks the second, refined self-consistent run, so their difference is less sure. In the transmission's longer slab r²SCAN leaves a force of 0.18 eV/Å on a relaxed atom.", "r²SCAN": -0.09, "PBEsol": -0.092, "LAK": -0.085}, {"member": "Sn", "note": "The clean boundary has 0.743 fΩ m² in r²SCAN. In r²SCAN and PBEsol and LAK this cell or the clean one lacks the second, refined self-consistent run, so their difference is less sure. In the transmission's longer slab r²SCAN leaves a force of 0.18 eV/Å on a relaxed atom.", "r²SCAN": 0.017, "PBEsol": 0.016, "LAK": 0.026}, {"member": "Ta", "note": "The clean boundary has 0.743 fΩ m² in r²SCAN. In r²SCAN and PBEsol and LAK this cell or the clean one lacks the second, refined self-consistent run, so their difference is less sure. In the transmission's longer slab r²SCAN leaves a force of 0.18 eV/Å on a relaxed atom.", "r²SCAN": -0.014, "PBEsol": -0.019, "LAK": -0.003}, {"member": "Ti", "note": "The clean boundary has 0.743 fΩ m² in r²SCAN. In r²SCAN and PBEsol and LAK this cell or the clean one lacks the second, refined self-consistent run, so their difference is less sure. In the transmission's longer slab r²SCAN leaves a force of 0.19 eV/Å on a relaxed atom.", "r²SCAN": -0.048, "PBEsol": -0.052, "LAK": -0.039}, {"member": "W", "note": "The clean boundary has 0.743 fΩ m² in r²SCAN. In r²SCAN and PBEsol and LAK this cell or the clean one lacks the second, refined self-consistent run, so their difference is less sure. In the transmission's longer slab r²SCAN leaves a force of 0.18 eV/Å on a relaxed atom.", "r²SCAN": 0.008, "PBEsol": 0.004, "LAK": 0.017}, {"member": "Zn", "note": "The clean boundary has 0.743 fΩ m² in r²SCAN. In r²SCAN and PBEsol and LAK this cell or the clean one lacks the second, refined self-consistent run, so their difference is less sure. In the transmission's longer slab r²SCAN leaves a force of 0.17 eV/Å on a relaxed atom.", "r²SCAN": -0.06, "PBEsol": -0.059, "LAK": -0.055}], "agreement": {"margin": 0.022, "PBEsol against r²SCAN": {"on_each_member's_sign": {"agree": 17, "disagree": 0, "too_close_to_tell": 6}, "on_each_pair's_order": {"agree": 208, "disagree": 2, "too_close_to_tell": 43}, "mean_difference": -0.00474, "mean_absolute_difference_as_percent_of_the_mean_size": 7.3, "mean_absolute_difference_in_changes_between_members_as_percent_of_their_mean_size": 9.1}, "LAK against r²SCAN": {"on_each_member's_sign": {"agree": 15, "disagree": 0, "too_close_to_tell": 6}, "on_each_pair's_order": {"agree": 177, "disagree": 0, "too_close_to_tell": 33}, "mean_difference": 0.00486, "mean_absolute_difference_as_percent_of_the_mean_size": 6.7, "mean_absolute_difference_in_changes_between_members_as_percent_of_their_mean_size": 3.7}, "LDA against r²SCAN": {"on_each_member's_sign": {"agree": 1, "disagree": 0, "too_close_to_tell": 1}, "on_each_pair's_order": {"agree": 1, "disagree": 0}, "mean_difference": -0.0405, "mean_absolute_difference_as_percent_of_the_mean_size": 74.3, "mean_absolute_difference_in_changes_between_members_as_percent_of_their_mean_size": 54.1}}}]}